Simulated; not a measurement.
{"formula": "BaMg9Ag2", "space_group": "I4_1/amd", "property": "Bader charges", "method": {"name": "r²SCAN, with Bader's analysis of the density", "program": "our DFT code", "known_error": "In our tests on over 100 crystals, our DFT code's and VASP's mean charges of an element differed by 0.01 e in the median, and by about 0.3 e at most, in perchlorates, where our DFT code's match a calculation with all the electrons."}, "notes": ["Sites are numbered by element in the order of the structure's list, and are given only where an element's atoms differ by 0.05 e or more.", "A Bader charge is not an oxidation state: in a salt it's usually smaller, and in an alloy it also counts how the atoms share the space.", "Our own script averages the atoms' charges, and gives any maximum of the density on a bond between two like atoms of a non-metal or metalloid to those atoms.", "Electrons between the atoms, as in an electride, count as an atom's unless the density has a maximum there."], "structure": {"origin_choice": 2, "cell": {"a": 12.117, "c": 7.842}, "sites": [["Ba", "4a", 0, 0.75, 0.125], ["Mg", "4b", 0, 0.25, 0.375], ["Mg", "32i", 0.124, 0.0488, 0.1935], ["Ag", "8d", 0, 0, 0.5]], "relaxed_in": "r²SCAN", "starting_structure": "a calculated one from the Alexandria database"}, "values": {"mean_charges_e": {"Ba": 1.1, "Mg": 0.79, "Ag": -4.11}, "charges_of_unlike_sites_e": {"Mg1": 1.16, "Mg2": 0.75}, "mean_basin_volumes_Å3": {"Ba": 31.9, "Mg": 15.5, "Ag": 58.4}}, "ground_state": {"method": "r²SCAN", "program": "our DFT code", "energy_above_hull_meV_per_atom": 0, "magnetic_order": "none"}, "run_times": {"this_property": ["Our DFT code, r²SCAN single point with Bader charges (24 atoms, 160 k-points): 22 s on 16 vCPUs (AMD EPYC)."]}}